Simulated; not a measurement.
{"what": "Modifying a surface, as before an etch: added Cl, on bare Rh(100)", "coverage": "4 Cl atoms in the cell, which is 3.5 per nm², or 1/4 for each (1×1) cell of the unreconstructed face", "series": "The coverage changes, through 1, 4, 8, 12, 16 and 24 in the cell.", "method": "Plane-wave PAW DFT in our DFT code, with a smooth cutoff centred on 570 eV, a Γ-centred 3×3 mesh, a dipole correction, and Gaussian smearing of 0.2 eV, extrapolated to zero. Slabs and gases were relaxed in r²SCAN+rVV10. RPBE and rev-vdW-DF2 are single points on the r²SCAN+rVV10 structures and lattice, and of those only rev-vdW-DF2 has dispersion. The cell keeps the untreated lattice, so a modified layer can be strained. Energies have no zero-point, thermal or spin–orbit terms, and none is a barrier. Each slab's energy had a search for lower electronic states, spin-polarised ones included. Each gas is the lowest of a few shapes, in each functional's own lowest spin, which needn't be the measured ground state.", "starting_surface": "Rh₈₀, over 114.8 Å². The slab was cut from the bulk crystal, with 5 atomic layers. The lowest 2 are held at the bulk's places.", "search": "Basin hopping with short anneals, on the learned potentials PET-MAD-XS and PET-MAD-S (1.6), which have no spin, tried 10,653 structures, with the added atoms on the surface, in its bonds and beneath it. The lowest structures with other added elements were also tried here, first on a learned potential. The surface's own atoms could move, but none was added or lost. A structure didn't count if a molecule had come off, if two like added atoms had bonded, if one lay among the held atoms, or if it stood over 6 Å above the starting top. DFT calculated 16 of them and relaxed 4, with PET-MAD-S choosing the optimiser's steps. DFT ranked them without spin, apart from the few that had a search for lower states. The lowest in this cell needn't be the real surface's form, nor one that it can reach.", "known_errors": "This kind's check against measurements passed for structures, and missed for energies and levels. In r²SCAN+rVV10, 25 bond lengths of adatoms on metals, Si and Ge were off by a mean 1.3% (0.03 Å), and the commonest site was right in all 30 layers, though for I on Ni(100) the lowest structure was a rebuilt one, and not the measured overlayer. It overbound H, O, Cl and I on metals by a mean 12% of the bond to the free atom (0.41 eV in 14 cases, against a mark of 8%), and by 28% in the four with a halogen. On those 14, rev-vdW-DF2 erred by 12% and RPBE by 5%. They take the lowest calculated coverage, which can be below the measured one. In r²SCAN+rVV10, eight changes of a work function, ionisation energy or electron affinity were off by a mean 38% (0.51 eV, against a mark of 25%), and 11 of 12 measured signs were right. The largest error was 87% (2.6 eV), for O on diamond, where the search found a rebuilt layer that the real surface needn't have. Against nine measured enthalpies of reactions among main-group gases, the bare electronic energies were off by a mean 2% (0.16 eV) in r²SCAN+rVV10, 8% in RPBE, 5% in rev-vdW-DF2 and 2% in HSE06. Against four of tungsten's fluorides, which also lack spin–orbit coupling, r²SCAN+rVV10 overbound by a mean 7% (0.9 eV). Removal energies haven't been checked against measurements, and aren't etch rates. They can jump by several eV between coverages, with how well the hole heals. Of about 1,600 whose remaining atoms another calculation also reached, a fifth were over 10% lower with the rest in its lowest known form. RPBE's removal energies can be far below the others'. In one test each on Si, TiN and HfO₂, relaxing the slabs in RPBE at its own volume raised them by 1, 5 and 19% (up to 0.65 eV), which closed under a fifth of that difference. A second search, twice as hard and from another seed, ended over 0.05 eV a cell above or below the first in 3 of 78 plain overlayers, and in 33 of 76 rebuilt layers. Those 33 differed by a median 3% of the mean reaction energy (0.04 eV), and four by over 10%. On the same structures and one k-point, VASP differed from our DFT code by a mean 0.7% in both 173 reaction energies (0.01 eV) and 100 removal energies (0.03 eV).", "doubts": ["Some of these results are doubtful; see the notes after them."], "lowest_structure_in_r²SCAN+rVV10": "The added atoms lie on the surface, and break none of its back bonds.", "reaction_energies_eV (negative is downhill)": [{"reaction": "1/2 Cl₂(g) → Cl(surface)", "mean_from_the_starting_surface": {"r²SCAN+rVV10": -2.72, "RPBE": -1.8, "rev-vdW-DF2": -2.37}, "methods_on_its_sign": "they agree", "mean_from_1_to_4_in_the_cell": {"r²SCAN+rVV10": -2.71, "RPBE": -1.79, "rev-vdW-DF2": -2.35}}, {"reaction": "Cl(g) → Cl(surface)", "mean_from_the_starting_surface": {"r²SCAN+rVV10": -4.03, "RPBE": -3.1, "rev-vdW-DF2": -3.78}, "methods_on_its_sign": "they agree"}, {"reaction": "HCl(g) → Cl(surface) + 1/2 H₂(g)", "mean_from_the_starting_surface": {"r²SCAN+rVV10": -1.76, "RPBE": -0.9, "rev-vdW-DF2": -1.51}, "methods_on_its_sign": "they agree"}], "taking_off_an_atom": {"about": "The energy to take one atom of the surface into the gas, alone or with ligands from within 5 Å. PET-MAD-S ranked up to 12 unlike atoms that have enough within that reach, mostly with only their own and the nearest others, and DFT relaxed what the easiest of those left behind. That had no further search, so each value is an upper bound on its reaction's energy in this cell. A lone atom was taken from a modified site. Bonds and moves are net changes, since a like atom can drop into the hole. Only these products were tried.", "from_this_surface": [{"leaves_as": "Rh(g)", "its_unpaired_electrons_in_r²SCAN+rVV10": 3, "energy_eV": {"r²SCAN+rVV10": 6.23, "RPBE": 5.16, "rev-vdW-DF2": 6.52}, "methods_on_the_sign": "they agree", "bonds_cut": {"Rh–Rh": 8, "Rh–Cl": 1}, "atoms_tried": 1, "largest_move_of_the_rest_Å": 0.09, "doubts": ["Some of these results are doubtful; see the notes after them."], "notes_on_the_results": {"doubts": ["In r²SCAN+rVV10 the program warned of: unconfirmed nonmagnetic state."]}}, {"leaves_as": "RhCl₃(g)", "its_unpaired_electrons_in_r²SCAN+rVV10": 2, "energy_eV": {"r²SCAN+rVV10": 8.54, "RPBE": 5.42, "rev-vdW-DF2": 7.83}, "methods_on_the_sign": "they agree", "bonds_cut": {"Rh–Rh": 8, "Rh–Cl": 11}, "its_ligands": "It had 1 of its 3 ligands, and took 2 from other atoms.", "atoms_tried": 1, "largest_move_of_the_rest_Å": 0.08, "doubts": ["Some of these results are doubtful; see the notes after them."], "with_the_rest_in_its_lowest_known_form": {"about": "Another calculation reached a lower structure of the remaining atoms, by taking Rh off the surface with added Cl (1 in the cell). Getting there from this one may take several hops, which weren't calculated.", "energy_eV": {"r²SCAN+rVV10": 8.36, "RPBE": 5.17, "rev-vdW-DF2": 7.62}, "doubts": ["Some of these results are doubtful; see the notes after them."], "notes_on_the_results": {"doubts": ["In r²SCAN+rVV10 the program warned of: unconfirmed nonmagnetic state."]}}, "notes_on_the_results": {"doubts": ["In r²SCAN+rVV10 the program warned of: unconfirmed nonmagnetic state."]}}], "from_the_starting_surface": [{"leaves_as": "Rh(g)", "its_unpaired_electrons_in_r²SCAN+rVV10": 3, "energy_eV": {"r²SCAN+rVV10": 6.48, "RPBE": 5.55, "rev-vdW-DF2": 6.83}, "methods_on_the_sign": "they agree", "bonds_cut": {"Rh–Rh": 8}, "atoms_tried": 1, "largest_move_of_the_rest_Å": 0.04, "doubts": ["Some of these results are doubtful; see the notes after them."], "notes_on_the_results": {"doubts": ["In r²SCAN+rVV10 the program warned of: unconfirmed nonmagnetic state."]}}]}, "the_modified_layer": {"about": "All in r²SCAN+rVV10, as means over each group. For the surface's own atoms, two numbers are the values before and after the modification. Bonds are judged by distance. A back bond joins two of the starting surface's atoms, other than H and terminal groups, and counts as broken once it's 25% longer or another atom has gone into it. ICOHP (more negative for a stronger covalent bond, and not a bond energy) and the bond order ICOBI come from our DFT code's own, still provisional projection, and compare only between bonds of the same elements. Bader's charges are left out where their basins are in doubt. Löwdin's depend on the projection, and show only trends.", "added_atoms": [{"atoms": "4 Cl, bonded to 4 Rh", "height_over_those_Å": 1.6, "Bader_charge_e": -0.44, "Löwdin_charge_e": -0.2, "Cl–Rh": {"length_Å": 2.499, "ICOHP_eV": -1.49, "ICOBI": 0.21}}], "lowest_and_highest_added_atom_over_the_starting_top_Å": [1.62, 1.62], "mean_distance_to_the_nearest_like_added_atom_Å": {"Cl": 5.36}, "the_surface's_atoms": [{"atoms": "16 Rh, bonded to 1 Cl of the added atoms", "rise_Å": 0.02, "Bader_charge_e": [-0.04, 0.07], "change_of_Löwdin_charge_e": 0.07, "back_bonds_an_atom": {"before": 8.0, "kept": 8.0}, "kept_back_bonds": {"to": "Rh", "length_Å": [2.65, 2.658], "ICOHP_eV": [-1.33, -1.26], "ICOBI": [0.267, 0.25]}}], "broken_back_bonds_in_the_cell": 0}, "levels_eV": {"work_function_before_and_after": {"r²SCAN+rVV10": [5.2, 4.98], "RPBE": [4.92, 4.71], "rev-vdW-DF2": [5.38, 5.08]}, "its_change": {"r²SCAN+rVV10": -0.22, "RPBE": -0.21, "rev-vdW-DF2": -0.3}}, "other_structures": {"others_that_r²SCAN+rVV10_relaxed_to_within_0.01_to_0.2_eV_a_cell": 2, "some_with_other_sites_or_bonds (which needn't be the next lowest)": [{"r²SCAN+rVV10_energy_above_this_one_eV_a_cell": 0.95, "added_atoms": "2 Cl bonded to 3 Rh; 2 Cl bonded to 4 Rh. Broken bonds of the surface's own: 8. New ones: 2."}]}, "structure": {"about": "Relaxed in r²SCAN+rVV10, in Cartesian Å, and without its 32 deepest atoms.", "cell": [[10.714, 0.0, 0.0], [0.0, 10.714, 0.0], [0.0, 0.0, 27.0]], "added": ["Cl 5.36 8.04 11.13", "Cl 5.36 2.68 11.13", "Cl 0.00 8.04 11.13", "Cl 0.00 2.68 11.13"], "others": ["Rh 9.36 6.68 9.53", "Rh 9.36 1.32 9.53", "Rh 4.00 1.32 9.53", "Rh 6.71 6.68 9.53", "Rh 6.71 9.39 9.53", "Rh 6.71 1.32 9.53", "Rh 9.36 9.39 9.53", "Rh 9.36 4.04 9.53", "Rh 1.36 6.68 9.53", "Rh 1.36 1.32 9.53", "Rh 4.00 6.68 9.53", "Rh 4.00 9.39 9.53", "Rh 4.00 4.04 9.53", "Rh 6.71 4.04 9.53", "Rh 1.36 9.39 9.53", "Rh 1.36 4.04 9.53", "Rh 8.04 5.36 7.75", "Rh 8.04 0.00 7.75", "Rh 2.68 5.36 7.75", "Rh 2.68 0.00 7.75", "Rh 5.36 8.04 7.68", "Rh 5.36 2.68 7.68", "Rh 10.71 8.04 7.68", "Rh 0.00 2.68 7.68", "Rh 5.36 5.36 7.68", "Rh 5.36 0.00 7.68", "Rh 8.04 8.04 7.68", "Rh 8.04 2.68 7.68", "Rh 0.00 5.36 7.68", "Rh 0.00 0.00 7.68", "Rh 2.68 8.04 7.68", "Rh 2.68 2.68 7.68", "Rh 1.34 1.34 5.79", "Rh 4.02 4.01 5.79", "Rh 4.02 6.70 5.79", "Rh 4.02 9.37 5.79", "Rh 4.02 1.34 5.79", "Rh 6.69 4.01 5.79", "Rh 6.69 6.70 5.79", "Rh 6.69 9.37 5.79", "Rh 6.69 1.34 5.79", "Rh 9.38 4.01 5.79", "Rh 9.38 6.70 5.79", "Rh 9.38 9.37 5.79", "Rh 9.38 1.34 5.79", "Rh 1.34 4.01 5.79", "Rh 1.34 6.70 5.79", "Rh 1.34 9.37 5.79"]}, "notes_on_the_results": {"doubts": ["Of the starting surface: In r²SCAN+rVV10 the program warned of: unconfirmed nonmagnetic state."]}, "run_times": ["r²SCAN+rVV10 relaxation of the starting surface in our DFT code, with other functionals' single points (80 atoms): 3,024 s on 16 vCPUs (AMD EPYC).", "r²SCAN+rVV10 relaxations of a gas in our DFT code, with other functionals' single points, 6 runs (1 to 4 atoms): 29 to 3,196 s each on 8 vCPUs (AMD EPYC, AMD EPYC 9755).", "relaxations with the treatment undone, on the learned potential PET-MAD-S (1.6): 24 s on 32 vCPUs (Intel Xeon 6975P-C).", "r²SCAN+rVV10 relaxations of the surfaces that products leave behind, in our DFT code, with other functionals' single points, 2 runs (79 to 83 atoms): 1,570 to 8,941 s each on 32 vCPUs (AMD EPYC, Intel Xeon).", "basin hopping on the learned potentials PET-MAD-XS and PET-MAD-S (1.6), 2 runs (84 atoms): 859 to 919 s each on 16 vCPUs (Intel Xeon).", "r²SCAN+rVV10 relaxations of a coverage's candidates in our DFT code, with other functionals' single points (84 atoms): 4,912 s on 32 vCPUs (AMD EPYC).", "relaxations with a learned potential, and not DFT, 2 runs (84 atoms): 1 s each on one shared H100."]}